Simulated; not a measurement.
{"formula": "Hf2FeIr9", "space_group": "P4/mmm", "property": "magnetic moments under pressure", "method": {"name": "r²SCAN, from cells of slightly less and more volume with the shape and atoms relaxed, at 0 K", "program": "dft", "known_error": "In our tests of r²SCAN on three strongly magnetic metals, the net moment's fall with pressure was within 12% of the measured one in two of them, but three times too small in YFe₂, and in 29 crystals whose d ln m/d ln V was 1 or more, another meta-GGA found no magnetic order in half, and typically differed by a factor of two in the rest."}, "notes": ["The values leave out spin–orbit coupling.", "The remaining notes are on the crystal's structure and ground state.", "r²SCAN puts the magnetic metals Cr, Fe and Co too low in energy beside many of their compounds, so one that has been made can seem unstable, most of all where that element is among its competing phases.", "r²SCAN can give a metal moments that are too large, or that the real one lacks, and can choose the wrong order."], "values": {"log_moment_slope_with_log_volume": 0.75, "hydrostatic_bulk_modulus_GPa": 302}, "structure": {"cell": {"a": 3.904, "c": 11.677}, "sites": [["Hf", "2g", 0, 0, 0.3303], ["Fe", "1a", 0, 0, 0], ["Ir", "1c", 0.5, 0.5, 0], ["Ir", "2e", 0, 0.5, 0.5], ["Ir", "2h", 0.5, 0.5, 0.3303], ["Ir", "4i", 0, 0.5, 0.158]], "relaxed_in": "r²SCAN", "starting_structure": "a calculated one from the Alexandria database"}, "ground_state": {"method": "r²SCAN", "program": "dft", "energy_above_hull_meV_per_atom": 22, "magnetic_order": "ferromagnetic"}, "notes_on_the_results": {"notes": ["With 2% less and more volume (steps of 0.02 in ln V), and the shape and atoms relaxed, in the same magnetic order, the pressure changes by +6.32 and −5.74 GPa, which is a bulk modulus of 302 GPa. Each 1% of volume changes a by 0.34% and c by 0.32%.", "The integral of the spin density's size, which is 0.37 μB per atom, changes by −1.52% when squeezed and by +1.48% when stretched, so d ln m/d ln V is 0.75. The net moment changes by −0.025 and +0.024 μB per formula unit."]}, "run_times": {"this_property": ["r²SCAN relaxation in a fixed cell, 5 runs (12 atoms, 486 k-points, spin-polarised): from 38 s to 72 s (both of those: 3 steps) on 16 vCPUs (Intel Xeon), summing to 4.2 min."]}}